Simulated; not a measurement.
{"formula": "GaSn4Te5", "space_group": "Immm", "property": "optical response and colour of a metal", "method": {"name": "r²SCAN+rVV10", "program": "dft", "known_error": "In our tests on 21 metals, its reflectance near 633 nm missed the measured one by 4 percentage points in the median, but by 19 to 28 in copper, TiN and AuAl₂, and in an earlier test by 38 in VN."}, "notes": ["The spectrum is that of independent particles, without local fields or spin–orbit coupling. The free electrons' damping isn't calculated, but taken as 0.1 eV. The transitions between bands are smeared by 0.1 eV, and their lifetimes, which would smooth peaks and dips, are left out.", "A reflectance is a flat surface's at normal incidence, and the colour is that of its mirror reflection in daylight. They and ε are means over polarisations. The film is free-standing and has that mean ε, and the sunlight is AM1.5G. The sphere is far smaller than the wavelength, and a value for a range is a mean over photon energy. The dip is the lowest clear local minimum from 390 to 750 nm, and its place is only rough.", "The lowest plasmon is taken as the first energy at which ε₁ rises through zero with an ε₂ under 2, or under 5 if that zero is sharp. The strongest peak of energy loss can lie far higher. Over 8 eV ε₁ often grazes zero, so the plasmon can be many eV wide, and another zero could have counted. Its energy hasn't been tested against measurement."], "structure": {"cell": {"a": 4.407, "b": 6.23, "c": 22.043}, "sites": [["Ga", "2a", 0, 0, 0], ["Sn", "4i", 0, 0, 0.1954], ["Sn", "4i", 0, 0, 0.4011], ["Te", "2d", 0.5, 0, 0.5], ["Te", "4j", 0.5, 0, 0.0956], ["Te", "4j", 0.5, 0, 0.299]], "relaxed_in": "r²SCAN+rVV10", "starting_structure": "a calculated one from the Alexandria database"}, "values": {"unscreened_plasma_energy_of_free_electrons_eV": 3.88, "polarisation_of_plasmon_and_onset": "none, as they are those of the mean ε", "lowest_plasmon_eV": 14.93, "interband_onset_eV": null, "reflectance_percent": {"450 nm": 68, "550 nm": 73, "633 nm": 76, "650 nm": 76}, "permittivity_at_633_nm": {"ε1": -26, "ε2": 51}, "dip_in_reflectance": {"wavelength_nm": 490, "reflectance_percent": 63}, "interband_ε2": {"0.5 eV": 10, "0.75 eV": 2.4, "1 eV": 4.9, "1.25 eV": 24, "1.5 eV": 56, "2 eV": 45, "3 eV": 17, "5 eV": 2.5}, "plasmonic_quality_−ε1/ε2_at_633_nm": 0.5, "colour_CIELAB": {"L*": 88, "a*": 3, "b*": 4, "C*": 5}, "sunlight_absorbed_by_an_opaque_piece_percent": 35, "daylight_through_a_10_nm_film_percent": 13, "width_of_hyperbolic_range_eV": 0.0, "absorption_of_a_small_sphere_in_water_um2_per_um3": {"400 to 700 nm": 8.7, "700 to 1350 nm": 1.3}, "mean_interband_ε2_from_800_to_2500_nm": 18}, "ground_state": {"method": "r²SCAN+rVV10", "program": "dft", "energy_above_hull_meV_per_atom": 55, "magnetic_order": "none"}, "notes_on_the_results": {"notes": ["The free electrons' plasma energy is 3.88 eV (3.9 along a, 3.8 along b and 3.9 along c). The mean ε₁ first rises through zero at 0.73 eV, but with an ε₂ of 6.5 that is too damped to count as a plasmon. The lowest zero that is sharp, or has little loss, is the plasmon at 14.93 eV.", "Up to 8 eV, the mean ε₂ of the transitions between bands has local peaks of 79 at 1.7 eV and 5.7 at 7.0 eV. It is already over 1 at 0.3 eV, the lowest energy that is looked at, so no onset is given. A clear window, in which it stays under 1 just above the plasmon, is looked for only where the plasmon lies under 5 eV.", "Between 0.5 and 5 eV, a small sphere of it in water absorbs with its most prominent peak at 4.94 eV, where its cross-section for each volume is 205 μm² per μm³ and ε is −3.2 + 2.4i. The sphere's plasmon needs ε₁ near −3.5 and a small ε₂.", "From 1.72 eV to 1.79 eV, ε₁ is negative for one polarisation and positive for another. But to count as hyperbolic it has to be larger in size than ε₂ in both, and no such range is 0.05 eV wide. Within that stretch it comes nearest at 1.76 eV, where ε is 9.9 + 82i along a, −12 + 75i along b and 10 + 82i along c."]}, "run_times": {"this_property": ["r²SCAN+rVV10 single point with independent-particle optics (10 atoms, 240 k-points, 120-point k-mesh for the optics, 157 bands, k·p interpolation between the k-points): 46 s on 16 vCPUs (AMD EPYC)."]}}